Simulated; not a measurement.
{"formula": "K2RaCl4", "space_group": "Cmcm", "property": "electric field gradients and quadrupole couplings", "method": {"name": "r²SCAN+rVV10", "program": "dft", "known_error": "In our tests on 74 crystals, 83 quadrupole couplings of various elements lay typically 10% from the measured ones, and within 25% four times in five, though small ones can be far off."}, "notes": ["The gradients are for atoms at rest. Vzz is the tensor's principal value of largest size. A coupling is the size of eQVzz/h, for the isotope's tabulated quadrupole moment Q (Stone, IAEA, INDC(NDS)-0833, 2021). A site's number counts its element's sites in the structure's order.", "We haven't compared a gradient at Ra with measurement, so the known error doesn't cover it.", "The values leave out spin–orbit coupling.", "The remaining notes are on the crystal's structure and ground state.", "Nearly all the compounds of Ra from which the hull is built are copies of like elements' compounds, so a missing competing phase is likelier than usual.", "The gap of a halide in r²SCAN+rVV10 is typically 25 to 35% too narrow, by our tests."], "values": {"sites": {"K": {"Vzz_1e21_V_per_m2": -0.77, "asymmetry": 0.54, "isotope": "39K", "quadrupole_coupling_size_MHz": 1.13, "highest_NQR_line_MHz": 0.59}, "Ra": {"Vzz_1e21_V_per_m2": -19.4, "asymmetry": 0.76}, "Cl1": {"Vzz_1e21_V_per_m2": 2.18, "asymmetry": 0.06, "Vzz_axis": "at 90° to its shortest bond (to K)", "isotope": "35Cl", "quadrupole_coupling_size_MHz": 4.31, "highest_NQR_line_MHz": 2.16}, "Cl2": {"Vzz_1e21_V_per_m2": -1.18, "asymmetry": 0.61, "Vzz_axis": "along c", "isotope": "35Cl", "quadrupole_coupling_size_MHz": 2.34, "highest_NQR_line_MHz": 1.24}, "Cl3": {"Vzz_1e21_V_per_m2": -2.83, "asymmetry": 0.35, "Vzz_axis": "towards a neighbouring K", "isotope": "35Cl", "quadrupole_coupling_size_MHz": 5.59, "highest_NQR_line_MHz": 2.85}}}, "structure": {"cell": {"a": 4.422, "b": 14.378, "c": 14.427}, "sites": [["K", "8f", 0, 0.3679, 0.065], ["Ra", "4c", 0, 0.1159, 0.25], ["Cl", "4a", 0, 0, 0], ["Cl", "4c", 0, 0.4631, 0.25], ["Cl", "8f", 0, 0.2793, 0.6252]], "relaxed_in": "r²SCAN+rVV10", "starting_structure": "a guess, made by putting other elements into another crystal's structure, with its cell estimated from like compounds, by learned potentials and a fit to DFT's volumes"}, "ground_state": {"method": "r²SCAN+rVV10", "program": "dft", "energy_above_hull_meV_per_atom": 62, "magnetic_order": "none"}, "notes_on_the_results": {"notes": ["By Löwdin's projections, Cl1's p orbital along the axis of Vzz holds 1.89 electrons, and the two across it 1.93 each on average; Cl2's p orbital along the axis of Vzz holds 1.89 electrons, and the two across it 1.86 each on average; Cl3's p orbital along the axis of Vzz holds 1.91 electrons, and the two across it 1.87 each on average. These counts move charge from anions to cations, so they compare only between sites with like neighbours, and to about 0.03 electron. In our tests an imbalance of under 0.2 electron followed the gradient poorly."]}, "run_times": {"this_property": ["r²SCAN+rVV10 single point with electric field gradients (14 atoms, 80 k-points): 54 s on 4 vCPUs (Intel Xeon).", "r²SCAN+rVV10 single point (14 atoms, 80 k-points): 62 s on 4 vCPUs (Intel Xeon).", "Together these used 7.7 vCPU-minutes."]}}